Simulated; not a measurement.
{"formula": "C11H11Fe2NO7S2", "space_group": "P-1", "property": "Bader charges", "method": {"name": "r²SCAN+rVV10, with Bader's analysis of the density", "program": "our DFT code", "known_error": "In our tests on over 100 crystals, our DFT code's and VASP's mean charges of an element differed by 0.01 e in the median, and by about 0.3 e at most, in perchlorates, where our DFT code's match a calculation with all the electrons."}, "notes": ["Sites are numbered by element in the order of the structure's list, and are given only where an element's atoms differ by 0.05 e or more.", "A Bader charge is not an oxidation state: in a salt it's usually smaller, and in an alloy it also counts how the atoms share the space.", "Our own script averages the atoms' charges, and gives any maximum of the density on a bond between two like atoms of a non-metal or metalloid to those atoms.", "The remaining notes are on the crystal's structure and ground state.", "In a crystal of molecules, the gap in r²SCAN+rVV10 was typically 35 to 45% narrower than by G₀W₀ in our tests."], "structure": {"cell": {"a": 7.298, "b": 9.504, "c": 11.96, "alpha": 72.78, "beta": 77.31, "gamma": 86.24}, "sites": [["N", "2i", 0.2136, 0.3529, 0.282], ["H", "2i", 0.027, 0.3871, 0.4355], ["H", "2i", 0.0723, 0.6647, 0.7284], ["H", "2i", 0.1035, 0.3038, 0.1523], ["H", "2i", 0.1783, 0.1292, 0.3917], ["H", "2i", 0.2719, 0.3923, 0.4316], ["H", "2i", 0.3014, 0.1592, 0.242], ["H", "2i", 0.3182, 0.7128, 0.526], ["H", "2i", 0.2978, 0.9067, 0.5067], ["H", "2i", 0.42, 0.8384, 0.3867], ["H", "2i", 0.445, 0.7137, 0.696], ["H", "2i", 0.4565, 0.9086, 0.656], ["Fe", "2i", 0.0631, 0.2833, 0.7731], ["Fe", "2i", 0.2742, 0.6992, 0.1272], ["C", "2i", 0.0671, 0.1308, 0.7155], ["C", "2i", 0.0683, 0.3688, 0.2156], ["C", "2i", 0.1425, 0.1794, 0.9024], ["C", "2i", 0.166, 0.4207, 0.377], ["C", "2i", 0.2688, 0.3763, 0.6831], ["C", "2i", 0.27, 0.7859, 0.9754], ["C", "2i", 0.2818, 0.201, 0.3195], ["C", "2i", 0.3728, 0.8529, 0.1456], ["C", "2i", 0.3897, 0.8192, 0.4833], ["C", "2i", 0.4676, 0.1901, 0.3584], ["C", "2i", 0.4741, 0.5858, 0.1119], ["O", "2i", 0.0619, 0.0333, 0.6783], ["O", "2i", 0.1857, 0.1163, 0.9907], ["O", "2i", 0.2575, 0.8388, 0.8779], ["O", "2i", 0.4022, 0.4411, 0.6275], ["O", "2i", 0.3928, 0.4841, 0.9004], ["O", "2i", 0.4352, 0.9529, 0.1591], ["O", "2i", 0.437, 0.1817, 0.4818], ["S", "2i", 0.0439, 0.5574, 0.1214], ["S", "2i", 0.1647, 0.6226, 0.3266]], "relaxed_in": "r²SCAN+rVV10", "starting_structure": "a measured one from the Crystallography Open Database"}, "values": {"mean_charges_e": {"N": -1.11, "H": 0.04, "Fe": 0.79, "C": 0.72, "O": -1.19, "S": -0.27}, "charges_of_unlike_sites_e": {"H1": 0.04, "H2": 0.05, "H3": 0.07, "H4": 0.03, "H5": 0.11, "H6": 0.05, "H7": 0.01, "H8": 0.03, "H9": 0.03, "H10": 0.03, "H11": 0.04, "C1": 1.01, "C2": 0.29, "C3": 0.99, "C4": 0.27, "C5": 0.98, "C6": 1.01, "C7": 0.35, "C8": 0.99, "C9": 0.49, "C10": 0.51, "C11": 1.01, "O1": -1.19, "O2": -1.2, "O3": -1.19, "O4": -1.2, "O5": -1.21, "O6": -1.2, "O7": -1.13}, "mean_basin_volumes_Å3": {"N": 10.4, "H": 6.8, "Fe": 9.5, "C": 9.1, "O": 18.8, "S": 22.1}}, "ground_state": {"method": "r²SCAN+rVV10", "program": "our DFT code", "energy_above_hull_meV_per_atom": 298, "magnetic_order": "none"}, "notes_on_the_results": {"notes": ["The remaining notes are on the crystal's structure and ground state.", "Its volume ends 6% smaller than in the measured structure from which it began. The calculation leaves out thermal and zero-point expansion."]}, "run_times": {"this_property": ["Our DFT code, r²SCAN+rVV10 single point with Bader charges (68 atoms, 60 k-points): 93 s on 16 vCPUs (Intel Xeon)."]}}